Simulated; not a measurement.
{"formula": "Ti2NiPdSn2", "space_group": "Pm", "property": "electric field gradients and quadrupole couplings", "method": {"name": "r²SCAN", "program": "our DFT code", "known_error": "In our tests on 74 crystals, 83 quadrupole couplings of various elements lay typically 10% from the measured ones, and within 25% four times in five, though small ones can be far off."}, "notes": ["The gradients are for atoms at rest. Vzz is the tensor's principal value of largest size. A coupling is the size of eQVzz/h, for the isotope's tabulated quadrupole moment Q (Stone, IAEA, INDC(NDS)-0833, 2021). A site's number counts its element's sites in the structure's order.", "Spin–orbit coupling is left out, which can move the gradients at and beside Sn. In our tests it moved some heavy elements' by next to nothing, and Bi's in Bi₂Se₃ by over half.", "The gradient at Ni1, Ni2, Ni3 and Ni4 is less sure than the known error says. In our repeats of gradients over 0.3 × 10²¹ V/m² that passed our other checks, our DFT code's and VASP's sizes differed by over a quarter at 17 of 48 sites of Ni and 12 of 44 of Ir, against 4% of all others.", "The remaining notes are on the crystal's structure and ground state.", "In an intermetallic compound, boride, carbide or silicide of a transition metal, the gap in r²SCAN can be too wide as well as too narrow."], "caution": "Some of these results are doubtful; see the notes after them.", "structure": {"cell": {"a": 7.41, "b": 4.264, "c": 14.17, "beta": 99.78}, "sites": [["Ti", "1a", 0, 0, 0], ["Ti", "1a", 0.2419, 0, 0.7488], ["Ti", "1a", 0.4896, 0, 0.489], ["Ti", "1a", 0.752, 0, 0.249], ["Ti", "1b", 0.2381, 0.5, 0.2474], ["Ti", "1b", 0.4841, 0.5, 0.9954], ["Ti", "1b", 0.7409, 0.5, 0.7454], ["Ti", "1b", 0.9909, 0.5, 0.4886], ["Ni", "1a", 0.0569, 0, 0.1856], ["Ni", "1a", 0.3018, 0, 0.9348], ["Ni", "1a", 0.8061, 0, 0.4287], ["Ni", "1b", 0.3024, 0.5, 0.4283], ["Pd", "1a", 0.5531, 0, 0.6818], ["Pd", "1b", 0.0536, 0.5, 0.6827], ["Pd", "1b", 0.5564, 0.5, 0.1845], ["Pd", "1b", 0.8056, 0.5, 0.9351], ["Sn", "1a", 0.1193, 0, 0.37], ["Sn", "1a", 0.3597, 0, 0.1199], ["Sn", "1a", 0.6077, 0, 0.8733], ["Sn", "1a", 0.8641, 0, 0.6113], ["Sn", "1b", 0.1247, 0.5, 0.874], ["Sn", "1b", 0.3623, 0.5, 0.6112], ["Sn", "1b", 0.6187, 0.5, 0.3744], ["Sn", "1b", 0.8779, 0.5, 0.1253]], "relaxed_in": "r²SCAN", "starting_structure": "a calculated one from the Open Quantum Materials Database"}, "values": {"sites": {"Ti1": {"Vzz_1e21_V_per_m2": 0.066, "asymmetry": 0.79, "Vzz_axis": "at 51° to its shortest bond (to Ni)", "isotope": "49Ti", "quadrupole_coupling_size_MHz": 0.393, "highest_NQR_line_MHz": 0.079}, "Ti2": {"Vzz_1e21_V_per_m2": 0.3, "asymmetry": 0.36, "Vzz_axis": "along c (towards a neighbouring Ni)", "isotope": "49Ti", "quadrupole_coupling_size_MHz": 1.8, "highest_NQR_line_MHz": 0.38}, "Ti3": {"Vzz_1e21_V_per_m2": 0.29, "asymmetry": 0.75, "Vzz_axis": "at 57° to its shortest bond (to Ni)", "isotope": "49Ti", "quadrupole_coupling_size_MHz": 1.71, "highest_NQR_line_MHz": 0.345}, "Ti4": {"Vzz_1e21_V_per_m2": 0.28, "asymmetry": 0.8, "Vzz_axis": "at 67° to its shortest bond (to Ni)", "isotope": "49Ti", "quadrupole_coupling_size_MHz": 1.66, "highest_NQR_line_MHz": 0.331}, "Ti5": {"Vzz_1e21_V_per_m2": 0.121, "asymmetry": 0.49, "Vzz_axis": "along b", "isotope": "49Ti", "quadrupole_coupling_size_MHz": 0.723, "highest_NQR_line_MHz": 0.151}, "Ti6": {"Vzz_1e21_V_per_m2": 0.29, "asymmetry": 0.6, "Vzz_axis": "at 56° to its shortest bond (to Ni)", "isotope": "49Ti", "quadrupole_coupling_size_MHz": 1.74, "highest_NQR_line_MHz": 0.359}, "Ti7": {"Vzz_1e21_V_per_m2": 0.199, "asymmetry": 0.76, "Vzz_axis": "at 55° to its shortest bond (to Pd)", "isotope": "49Ti", "quadrupole_coupling_size_MHz": 1.19, "highest_NQR_line_MHz": 0.238}, "Ti8": {"Vzz_1e21_V_per_m2": -0.126, "asymmetry": 0.02, "Vzz_axis": "at 57° to its shortest bond (to Ni)", "isotope": "49Ti", "quadrupole_coupling_size_MHz": 0.755, "highest_NQR_line_MHz": 0.162}, "Ni1": {"Vzz_1e21_V_per_m2": -0.052, "asymmetry": 0.59, "isotope": "61Ni", "quadrupole_coupling_size_MHz": 0.204, "highest_NQR_line_MHz": 0.108}, "Ni2": {"Vzz_1e21_V_per_m2": 0.164, "asymmetry": 0.68, "isotope": "61Ni", "quadrupole_coupling_size_MHz": 0.642, "highest_NQR_line_MHz": 0.345}, "Ni3": {"Vzz_1e21_V_per_m2": -0.31, "asymmetry": 0.0, "isotope": "61Ni", "quadrupole_coupling_size_MHz": 1.22, "highest_NQR_line_MHz": 0.609}, "Ni4": {"Vzz_1e21_V_per_m2": -0.28, "asymmetry": 0.06, "isotope": "61Ni", "quadrupole_coupling_size_MHz": 1.09, "highest_NQR_line_MHz": 0.546}, "Pd1": {"Vzz_1e21_V_per_m2": null}, "Pd2": {"Vzz_1e21_V_per_m2": null}, "Pd3": {"Vzz_1e21_V_per_m2": null}, "Pd4": {"Vzz_1e21_V_per_m2": null}, "Sn1": {"Vzz_1e21_V_per_m2": 0.51, "asymmetry": 0.91}, "Sn2": {"Vzz_1e21_V_per_m2": -0.59, "asymmetry": 0.79}, "Sn3": {"Vzz_1e21_V_per_m2": 1.3, "asymmetry": 0.09}, "Sn4": {"Vzz_1e21_V_per_m2": -1.8, "asymmetry": 0.49}, "Sn5": {"Vzz_1e21_V_per_m2": 0.89, "asymmetry": 0.08}, "Sn6": {"Vzz_1e21_V_per_m2": -1.13, "asymmetry": 0.37}, "Sn7": {"Vzz_1e21_V_per_m2": 0.64, "asymmetry": 0.3}, "Sn8": {"Vzz_1e21_V_per_m2": 0.9, "asymmetry": 0.23}}}, "ground_state": {"method": "r²SCAN", "program": "our DFT code", "energy_above_hull_meV_per_atom": 12, "magnetic_order": "none"}, "notes_on_the_results": {"notes": ["In 10²¹ V/m², Vzz comes out as −0.3 (asymmetry 0.56) at Pd1, +0.23 (asymmetry 0.97) at Pd2, −0.4 (asymmetry 0.85) at Pd3 and +0.51 (asymmetry 0.99) at Pd4. That isn't given as a value, since it's what is left of large parts that cancel, on which our codes have disagreed.", "Where the asymmetry is near 1, Vzz's sign and axis say little."]}, "run_times": {"this_property": ["Our DFT code, r²SCAN single point with electric field gradients (24 atoms, 100 k-points): 59 s on 16 vCPUs (AMD EPYC)."]}}